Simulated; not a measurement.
{"formula": "HoNiSb2", "space_group": "P4/nmm", "property": "Bader charges", "method": {"name": "r²SCAN, with Bader's analysis of the density", "program": "our DFT code", "known_error": "In our tests on ten compounds of lanthanides with 4f in the core, our DFT code's charge on the lanthanide was 0.03 to 0.08 e higher than VASP's, and no other element's differed by more."}, "notes": ["A Bader charge is not an oxidation state: in a salt it's usually smaller, and in an alloy it also counts how the atoms share the space.", "Our own script averages the atoms' charges, and gives any maximum of the density on a bond between two like atoms of a non-metal or metalloid to those atoms.", "Electrons between the atoms, as in an electride, count as an atom's unless the density has a maximum there.", "The values leave out spin–orbit coupling.", "The remaining notes are on the crystal's structure and ground state.", "Ho is calculated as trivalent, with its 4f electrons held in the core, so their moment and levels are left out. Its PAW file is pslibrary's, regenerated with an added f projector that was set by agreement with VASP.", "The ground state's values with spin–orbit coupling are our DFT code's without it, plus the changes that VASP finds in r²SCAN, since our DFT code can't add it with our PAW files that hold 4f electrons in the core."], "values": {"mean_charges_e": {"Ho": 1.6, "Ni": -0.4, "Sb": -0.6}, "mean_basin_volumes_Å3": {"Ho": 16.7, "Ni": 14.3, "Sb": 28.2}}, "structure": {"origin_choice": 2, "cell": {"a": 4.326, "c": 9.349}, "sites": [["Ho", "2c", 0.25, 0.25, 0.2379], ["Ni", "2a", 0.75, 0.25, 0], ["Sb", "2b", 0.75, 0.25, 0.5], ["Sb", "2c", 0.25, 0.25, 0.8604]], "relaxed_in": "r²SCAN", "starting_structure": "a calculated one from the Materials Project"}, "ground_state": {"method": "r²SCAN", "program": "our DFT code", "energy_above_hull_meV_per_atom": 66, "magnetic_order_without_4f_moments": "none"}, "run_times": {"this_property": ["Our DFT code, r²SCAN single point with Bader charges (8 atoms, 486 k-points): 26 s on 4 vCPUs (AMD EPYC)."]}}